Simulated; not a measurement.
{"formula": "Ce15B8N25", "space_group": "R-3c", "property": "a calculation that gave no result", "of": "relaxed structure and ground state", "method": {"name": "LAK", "program": "VASP 6.6.1", "in_general": "The crystal is relaxed with density functional theory in VASP, a plane-wave PAW code, using LAK, a meta-GGA functional, with spin. DFT starts from a learned potential's guess (PET-MAD or PET-OMat) where that lies near the starting structure, and from the starting structure too where the guess goes far. A few collinear magnetic orders are tried wherever a moment survives, and the relaxation keeps the starting symmetry unless such an order lowers it. All this is at 0 K, for perfectly ordered crystals, without zero-point energy, spin–orbit coupling, a Hubbard U or long-range dispersion forces. VASP gives the energies, forces and stresses, and our own optimiser moves the atoms and the cell, with the stress corrected for the finite cutoff."}, "notes": ["Its times may leave out other runs that it had begun."], "structure": {"relaxed_in": null, "starting_structure": "a measured one from the Crystallography Open Database", "before_relaxation": {"space_group": "R-3c", "cell": {"a": 14.5, "c": 21.155}, "sites": [["Ce", "18e", 0.1494, 0, 0.25], ["Ce", "36f", 0.0018, 0.2597, 0.8373], ["Ce", "36f", 0.0161, 0.158, 0.0719], ["B", "12c", 0, 0, 0.165], ["B", "36f", 0.029, 0.469, 0.626], ["N", "6b", 0, 0, 0], ["N", "36f", 0.003, 0.207, 0.957], ["N", "36f", 0.0077, 0.4833, 0.4203], ["N", "36f", 0.0147, 0.1063, 0.8333], ["N", "36f", 0.044, 0.453, 0.821]]}}, "notes_on_the_results": {"notes": ["It was stopped before it finished."]}, "run_times": {"this_calculation": ["The learned potential PET-MAD, first guess at the structure, which DFT may not use (96 atoms): 20 s on 4 vCPUs (AMD EPYC).", "VASP, LAK single point, unfinished (96 atoms, 4 k-points, spin-polarised, light settings): 6.0 h on 16 vCPUs (AMD EPYC).", "Together these used 96 vCPU-hours."]}}